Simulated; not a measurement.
{"formula": "CaPtO3", "space_group": "Cmcm", "property": "lattice thermal conductivity", "of": {"temperature_K": 300}, "method": {"name": "the phonons' Boltzmann equation with three-phonon, four-phonon and isotope scattering, and wave-like tunnelling between branches, on forces from r²SCAN", "program": "The DFT code, phono3py 4.13 and FourPhonon 1.3, with our own scripts for the force constants", "known_error": "In our test of r²SCAN near 300 K on 44 crystals that are bonded in three dimensions, it lay typically 13% above single crystals' measured values and 50% above polycrystals', and one in ten was off by a factor of 2."}, "notes": ["The crystal is taken as perfectly ordered, and any mixing of its elements on one kind of site, as in a solid solution, would usually lower the conductivity, and greatly if their masses differ widely.", "The conductivity is a mean over directions, for the perfect lattice as it is at 0 K, whether or not that survives to this temperature.", "The force constants were fitted to the forces in 128 randomly displaced supercells, with Born charges found by perturbation theory with r²SCAN.", "The strongest bonds set the cubic forces' share, which says little of a loosely held atom.", "The carriers' medians are weighted by the heat that each mode carries, and that of the free path needn't be the product of the other two. These medians follow whichever modes still carry the heat, so more scattering can raise them.", "The carriers' speed along a direction is only its part that way, and the figures that name no direction are of the mean.", "Branches are counted from the lowest at each wavevector.", "The phonons' mesh has 1,050 wavevectors, and a listed mode's share of the heat is that of all its equivalent wavevectors together. The modes nearest Γ also stand for the longer waves that the mesh misses, so their shares, and those of the lowest frequencies, depend on the mesh.", "Tunnelling between branches is in the conductivity, and is left out of the shares of the heat and of the medians.", "The grains' walls are taken to scatter every phonon. The values by axis within one grain have the bulk crystal's tunnelling.", "An element's sites are numbered in the order in which the structure lists them.", "Wavevectors q are in the reciprocal axes of the conventional cell.", "The values leave out spin–orbit coupling.", "The remaining notes are on the crystal's structure and ground state.", "The measured crystal that matches it was made under high pressure, and may be only metastable at normal pressure.", "In our tests on compounds of Rh, Ir, Pd, Pt or Au with oxygen or a halogen, the gap in r²SCAN was typically 30 to 50% narrower than HSE06's, which may itself be too wide."], "values": {"conductivity_W_per_m_K": 27, "conductivity_by_axis_W_per_m_K": {"a": 47, "b": 12, "c": 22}, "isotopically_pure_conductivity_W_per_m_K": 27, "conductivity_in_100_nm_grains_W_per_m_K": 16, "conductivity_by_axis_within_one_100_nm_grain_W_per_m_K": {"a": 30, "b": 5.7, "c": 13}, "frequency_below_which_heat_is_carried_in_100_nm_grains_cm-1": {"50%": 133, "90%": 321}, "percent_of_heat_by_the_lowest_three_branches_in_100_nm_grains": 50, "lattice_thermal_diffusivity_mm2_per_s": 9.8, "isochoric_heat_capacity_MJ_per_m3_K": 2.74, "heat_carriers": {"median_free_path_nm": 49, "median_speed_km_per_s": 3.2, "median_lifetime_ps": 14, "percent_of_heat_capacity_that_carries_half_the_heat": 3.1}, "heat_carriers_along_the_best_direction": {"median_speed_km_per_s": 2.7, "median_lifetime_ps": 13, "percent_of_heat_capacity_that_carries_half_the_heat": 3.2}, "heat_carriers_along_the_worst_direction": {"median_speed_km_per_s": 2.2, "median_lifetime_ps": 34, "percent_of_heat_capacity_that_carries_half_the_heat": 0.32}, "frequency_below_which_heat_is_carried_cm-1": {"50%": 103, "90%": 252}, "percent_of_heat_by_frequency_cm-1": {"0 to 50": 21, "50 to 100": 27, "100 to 150": 27, "150 to 200": 11, "200 to 250": 3, "250 to 300": 3, "300 to 350": 1, "350 to 400": 1, "over 400": 5}, "percent_of_heat_by_branch": {"1": 19, "2": 23, "3": 22, "4": 8, "5": 8, "6": 3, "7 to 30": 17}, "modes_that_carry_the_most_heat": [{"branch": 3, "at": "q = (0, 1/5, 0)", "equivalent_wavevectors": 2, "frequency_cm-1": 36, "speed_km_per_s": 5.2, "lifetime_ps": 170, "percent_of_heat": 2.3}, {"branch": 3, "at": "q = (0, 0, 1/7)", "equivalent_wavevectors": 2, "frequency_cm-1": 42, "speed_km_per_s": 6.3, "lifetime_ps": 120, "percent_of_heat": 2.3}, {"branch": 3, "at": "q = (1/15, 0, 0)", "equivalent_wavevectors": 2, "frequency_cm-1": 47, "speed_km_per_s": 6.6, "lifetime_ps": 99, "percent_of_heat": 2.3}, {"branch": 2, "at": "q = (1/15, 0, 1/7)", "equivalent_wavevectors": 4, "frequency_cm-1": 40, "speed_km_per_s": 4.2, "lifetime_ps": 120, "percent_of_heat": 1.8}, {"branch": 2, "at": "q = (0, 1/5, 1/7)", "equivalent_wavevectors": 4, "frequency_cm-1": 28, "speed_km_per_s": 3.0, "lifetime_ps": 230, "percent_of_heat": 1.7}, {"branch": 2, "at": "q = (1/15, 1/5, 0)", "equivalent_wavevectors": 4, "frequency_cm-1": 33, "speed_km_per_s": 3.4, "lifetime_ps": 160, "percent_of_heat": 1.6}, {"branch": 3, "at": "q = (1/15, 0, 1/7)", "equivalent_wavevectors": 4, "frequency_cm-1": 54, "speed_km_per_s": 5.6, "lifetime_ps": 57, "percent_of_heat": 1.6}, {"branch": 2, "at": "q = (1/15, 1/5, 1/7)", "equivalent_wavevectors": 8, "frequency_cm-1": 45, "speed_km_per_s": 3.9, "lifetime_ps": 50, "percent_of_heat": 1.2}], "heat_capacity_weighted_anharmonic_linewidth_percent_of_frequency": 0.72, "cubic_forces_at_classical_thermal_displacements_percent_of_harmonic": 14, "four_phonon_percent_of_heat_carrying_phonons_scattering": 5, "tunnelling_percent_of_conductivity": 1}, "structure": {"cell": {"a": 3.142, "b": 9.892, "c": 7.35}, "sites": [["Ca", "4c", 0, 0.2496, 0.25], ["Pt", "4a", 0, 0, 0], ["O", "4c", 0, 0.9168, 0.25], ["O", "8f", 0, 0.372, 0.5473]], "relaxed_in": "r²SCAN", "starting_structure": "a measured one from the Crystallography Open Database"}, "ground_state": {"method": "r²SCAN", "program": "dft", "energy_above_hull_meV_per_atom": 0, "magnetic_order": "none"}, "notes_on_the_results": {"notes": ["The conductivity would be 5% higher without four-phonon scattering, and 5% lower in the relaxation-time approximation.", "Our own correction for the longest sound waves, which phono3py's mesh samples poorly, gives 8% of the conductivity.", "By the fitted force constants, the lowest optical mode at Γ is 106 cm⁻¹, moving the atoms mostly along a, with 87% of its kinetic energy on Pt and 13% on O (13% on O2); and the lowest mode of the waves that double the cell, at q = (0, 0, 1/2), is 58 cm⁻¹, moving the atoms mostly along a, with 69% of its kinetic energy on Pt, 17% on O (11% on O2) and 14% on Ca.", "A separate calculation of its harmonic spectrum, by frozen waves, found no imaginary mode at its own wavevectors."]}, "run_times": {"this_property": ["Drawing of randomly displaced supercells: 2 s on 4 vCPUs (AMD EPYC).", "r²SCAN single point, 72 runs: from 8 s (50 atoms, 12 k-points) to 28 s (50 atoms, 18 k-points) on 16 vCPUs, summing to 16 min.", "r²SCAN single point, 60 runs: from 13 s (30 atoms, 18 k-points) to 37 s (30 atoms, 24 k-points) on 4 vCPUs (AMD EPYC), summing to 23 min.", "r²SCAN DFPT permittivity and Born charges with their ground state (10 atoms, 144 k-points, further k-points of its own for the field's response): 13 s on 16 vCPUs (AMD EPYC).", "phono3py and FourPhonon, phonon Boltzmann transport with three-phonon scattering and randomly sampled four-phonon processes, after a fit of force constants to given forces (10 atoms, 1,050 three-phonon q-points): 4.1 min on 16 vCPUs (AMD EPYC).", "Together these used 6.8 vCPU-hours."]}}